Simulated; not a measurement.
{"formula": "TaVRu2", "space_group": "P4/mmm", "property": "magnetic ground state among collinear orders", "method": {"name": "r²SCAN", "program": "dft", "known_error": "On metals of V to Ni other than oxides and halides in our tests, it told rightly whether a magnet has a net moment or is an antiferromagnet in 82 of 96, made strong magnets' net moments 14% too large on average, and gave moments to 13 of 22 that have no magnetic order. Its competing phases and elements may have used any of our builds. Put on one zero, their energies agreed within 0.13 meV per atom in nine of ten, but about one magnetic run in fifty ended in another state."}, "notes": ["The values leave out spin–orbit coupling."], "values": {"magnetic_order": "none", "kind_of_order_is_decided_in_this_method": true, "net_moment_μB_per_formula_unit": 0.0}, "structure": {"cell": {"a": 2.941, "c": 6.721}, "sites": [["Ta", "1a", 0, 0, 0], ["V", "1b", 0, 0, 0.5], ["Ru", "2h", 0.5, 0.5, 0.2821]], "relaxed_in": "r²SCAN", "starting_structure": "a calculated one from the Alexandria database"}, "ground_state": {"method": "r²SCAN", "program": "dft", "energy_above_hull_meV_per_atom": 62}, "notes_on_the_results": {"notes": ["Another structure of this formula, one built by analogy with a form of TaMnRu₂, in space group Fm-3m, lies 16 meV per atom below the crystal.", "No lower state came from starting with parallel or opposed spins."]}}